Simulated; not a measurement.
{"formula": "Y2Ir5Zn5", "space_group": "Pmmm", "property": "electric field gradients and quadrupole couplings", "method": {"name": "r²SCAN", "program": "dft", "known_error": "These runs use's own PAW data, which differ from the ground state's."}, "notes": ["The gradients are for atoms at rest. Vzz is the tensor's principal value of largest size. A coupling is the size of eQVzz/h, for the isotope's tabulated quadrupole moment Q (Stone, IAEA, INDC(NDS)-0833, 2021). A site's number counts its element's sites in the structure's order.", "Spin–orbit coupling is left out, which can move the gradients at and beside Ir. In our tests it moved some heavy elements' by next to nothing, and Bi's in Bi₂Se₃ by over half."], "caution": "Some of these results are doubtful; see the notes after them.", "values": {"sites": {"Y1": {"Vzz_1e21_V_per_m2": -2.92, "asymmetry": 0.27}, "Y2": {"Vzz_1e21_V_per_m2": -2.58, "asymmetry": 0.33}, "Ir1": {"Vzz_1e21_V_per_m2": -17.8, "asymmetry": 0.47, "Vzz_axis": "along c", "isotope": "191Ir", "quadrupole_coupling_size_MHz": 351, "highest_NQR_line_MHz": 182}, "Ir2": {"Vzz_1e21_V_per_m2": -26.5, "asymmetry": 0.31, "Vzz_axis": "at 54° to its shortest bond (to Zn)", "isotope": "191Ir", "quadrupole_coupling_size_MHz": 523, "highest_NQR_line_MHz": 266}, "Zn1": {"Vzz_1e21_V_per_m2": -8.25, "asymmetry": 0.56, "isotope": "67Zn", "quadrupole_coupling_size_MHz": 24.3, "highest_NQR_line_MHz": 6.92}, "Zn2": {"Vzz_1e21_V_per_m2": -8.07, "asymmetry": 0.16, "isotope": "67Zn", "quadrupole_coupling_size_MHz": 23.8, "highest_NQR_line_MHz": 7.1}, "Zn3": {"Vzz_1e21_V_per_m2": -8.72, "asymmetry": 0.88, "isotope": "67Zn", "quadrupole_coupling_size_MHz": 25.7, "highest_NQR_line_MHz": 6.94}}}, "structure": {"cell": {"a": 4.014, "b": 5.52, "c": 9.003}, "sites": [["Y", "1a", 0, 0, 0], ["Y", "1g", 0, 0.5, 0.5], ["Ir", "1d", 0.5, 0, 0.5], ["Ir", "4v", 0.5, 0.2542, 0.2484], ["Zn", "1f", 0.5, 0.5, 0], ["Zn", "2q", 0, 0, 0.329], ["Zn", "2r", 0, 0.5, 0.1695]], "relaxed_in": "r²SCAN", "starting_structure": "a calculated one from the Alexandria database"}, "ground_state": {"method": "r²SCAN", "program": "dft", "energy_above_hull_meV_per_atom": 76, "magnetic_order": "none"}, "notes_on_the_results": {"notes": ["By Löwdin's projections in the DFT code, Ir1's d orbitals hold 8.21 electrons, and dxy + dx²−y² − (dxz + dyz)/2 − dz² is +0.34, with z along the axis of Vzz; Ir2's d orbitals hold 8.32 electrons, and dxy + dx²−y² − (dxz + dyz)/2 − dz² is +0.20, with z along the axis of Vzz. These counts move charge from anions to cations, so they compare only between sites with like neighbours, and to about 0.03 electron. A positive imbalance makes Vzz more positive, but uneven p orbitals, which aren't counted, often outweigh it.", "The gradient at Ir1 and Ir2 is less sure than the known error says.", "At Y1, Y2, Zn1, Zn2 and Zn3, a coarser mesh of k-points may change the gradient by up to a quarter, or by 0.04 × 10²¹ V/m² where it is small.", "Where the asymmetry is near 1, Vzz's sign and axis say little."]}, "run_times": {"this_property": ["r²SCAN single point with electric field gradients (12 atoms, 880 k-points): 4.7 min on 4 vCPUs (Intel Xeon).", "r²SCAN single point with electric field gradients on a coarser k-mesh as a check (12 atoms, 432 k-points): 30 s on 4 vCPUs (Intel Xeon).", "r²SCAN single point (12 atoms, 432 k-points): 44 s on 4 vCPUs (AMD EPYC).", "Together these used 24 vCPU-minutes."]}}